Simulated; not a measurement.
{"formula": "La2CoZnC", "space_group": "P4/mmm", "property": "altermagnetism and spin splitting", "method": {"name": "r²SCAN", "program": "dft", "known_error": "Its classing of a given order agreed with a second analysis for all 137 antiferromagnets in our tests, so it is as sure as the calculated order and structure."}, "notes": ["The remaining notes are on the crystal's structure and ground state.", "r²SCAN puts the magnetic metals Cr, Fe and Co too low in energy beside many of their compounds, so one that has been made can seem unstable, most of all where that element is among its competing phases.", "r²SCAN can give a metal moments that are too large, or that the real one lacks, and can choose the wrong order."], "values": {"is_altermagnet": false, "largest_spin_moment_within_a_sphere_μB": 1.25}, "structure": {"cell": {"a": 5.39, "c": 3.647}, "sites": [["La", "2e", 0, 0.5, 0.5], ["Co", "1a", 0, 0, 0], ["Zn", "1c", 0.5, 0.5, 0], ["C", "1b", 0, 0, 0.5]], "relaxed_in": "r²SCAN", "starting_structure": "a calculated one from the Alexandria database"}, "ground_state": {"method": "r²SCAN", "program": "dft", "energy_above_hull_meV_per_atom": 19, "magnetic_order": "antiferromagnetic"}, "notes_on_the_results": {"notes": ["In the calculated order, spins are opposed in all of the Co–Co pairs at 3.65 Å. The real crystal's pattern can be another.", "It isn't an altermagnet, since a translation takes one spin's atoms to the other's, which makes the two spins' bands the same at every k-point. None of the orders that were searched is one."]}}